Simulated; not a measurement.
{"formula": "TiNb2Zn6", "space_group": "P6/mmm", "property": "magnetic moments under pressure", "method": {"name": "r²SCAN, from cells of slightly less and more volume with the shape and atoms relaxed, at 0 K", "program": "dft", "known_error": "In our tests of r²SCAN on three strongly magnetic metals, the net moment's fall with pressure was within 12% of the measured one in two of them, but three times too small in YFe₂, and in 29 crystals whose d ln m/d ln V was 1 or more, another meta-GGA found no magnetic order in half, and typically differed by a factor of two in the rest."}, "caution": "The crystal's structure or ground state is in some doubt; see the notes after the results.", "values": {"log_moment_slope_with_log_volume": null, "hydrostatic_bulk_modulus_GPa": 137}, "structure": {"cell": {"a": 7.299, "c": 2.951}, "sites": [["Ti", "1a", 0, 0, 0], ["Nb", "2c", "1/3", "2/3", 0], ["Zn", "6k", 0.3322, 0, 0.5]], "relaxed_in": "r²SCAN", "starting_structure": "a calculated one from the Alexandria database"}, "ground_state": {"method": "r²SCAN", "program": "dft", "energy_above_hull_meV_per_atom": 115, "magnetic_order": "ferromagnetic", "kind_of_order_is_decided_in_this_method": false}, "notes_on_the_results": {"notes": ["With 2% less and more volume (steps of 0.02 in ln V), and the shape and atoms relaxed, in the same magnetic order, the pressure changes by +2.86 and −2.61 GPa, which is a bulk modulus of 137 GPa. Each 1% of volume changes a by 0.32% and c by 0.36%.", "The moments are too weak for a slope, at 0.030 μB per atom. From the squeezed cell to the stretched one, the integral of the spin density's size is 0.019, 0.030 and 0.043 μB per atom.", "The remaining notes are on the crystal's structure and ground state.", "The magnetic order is undecided, since the lowest states are too close to rank with confidence. DFT often gives a metal weak moments that the real one lacks, so this one's may not be real."]}, "run_times": {"this_property": ["r²SCAN relaxation in a fixed cell, 5 runs (9 atoms, 833 k-points, spin-polarised): from 8 s (2 steps) to 36 s (3 steps) on 16 vCPUs, summing to 94 s."]}}